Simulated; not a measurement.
{"formula": "YPd6Cu", "space_group": "P4/mmm", "property": "optical response and colour of a metal", "method": {"name": "r²SCAN", "program": "dft", "known_error": "In our tests on 21 metals, its reflectance near 633 nm missed the measured one by 4 percentage points in the median, but by 19 to 28 in copper, TiN and AuAl₂, and in an earlier test by 38 in VN."}, "notes": ["The spectrum is that of independent particles, without local fields or spin–orbit coupling. The free electrons' damping isn't calculated, but taken as 0.1 eV. The transitions between bands are smeared by 0.1 eV, and their lifetimes, which would smooth peaks and dips, are left out.", "A reflectance is a flat surface's at normal incidence, and the colour is that of its mirror reflection in daylight. They and ε are means over polarisations. The film is free-standing and has that mean ε, and the sunlight is AM1.5G. The sphere is far smaller than the wavelength, and a value for a range is a mean over photon energy. The dip is the lowest clear local minimum from 390 to 750 nm, and its place is only rough.", "The lowest plasmon is taken as the first energy at which ε₁ rises through zero with an ε₂ under 2, or under 5 if that zero is sharp."], "values": {"unscreened_plasma_energy_of_free_electrons_eV": 4.13, "least_unscreened_plasma_energy_over_polarisations_eV": 3.82, "polarisation_of_plasmon_and_onset": "across c", "lowest_plasmon_eV": null, "interband_onset_eV": null, "reflectance_percent": {"450 nm": 56, "550 nm": 48, "633 nm": 51, "650 nm": 52}, "permittivity_at_633_nm": {"ε1": -0.14, "ε2": 17}, "dip_in_reflectance": {"wavelength_nm": 530, "reflectance_percent": 47}, "interband_ε2": {"0.5 eV": 85, "0.75 eV": 55, "1 eV": 31, "1.25 eV": 22, "1.5 eV": 19, "2 eV": 16, "3 eV": 16, "5 eV": 7.0}, "plasmonic_quality_−ε1/ε2_at_633_nm": 0.01, "colour_CIELAB": {"L*": 75, "a*": 5, "b*": -7, "C*": 9}, "sunlight_absorbed_by_an_opaque_piece_percent": 40, "daylight_through_a_10_nm_film_percent": 27, "width_of_hyperbolic_range_eV": 0.0, "absorption_of_a_small_sphere_in_water_um2_per_um3": {"400 to 700 nm": 14, "700 to 1350 nm": 6.3}, "mean_interband_ε2_from_800_to_2500_nm": 39}, "structure": {"cell": {"a": 4, "c": 7.862}, "sites": [["Y", "1a", 0, 0, 0], ["Pd", "1c", 0.5, 0.5, 0], ["Pd", "1d", 0.5, 0.5, 0.5], ["Pd", "4i", 0, 0.5, 0.267], ["Cu", "1b", 0, 0, 0.5]], "relaxed_in": "r²SCAN", "starting_structure": "a calculated one from the Alexandria database"}, "ground_state": {"method": "r²SCAN", "program": "dft", "energy_above_hull_meV_per_atom": 38, "magnetic_order": "none"}, "notes_on_the_results": {"notes": ["The free electrons' plasma energy is 4.13 eV (4.3 across c and 3.8 along c). The plasmon is given for light polarised across c, where the crystal conducts best. That polarisation's ε₁ first rises through zero at 1.98 eV, but with an ε₂ of 15 that is too damped to count as a plasmon. That polarisation has no plasmon up to 24 eV.", "Up to 8 eV, the mean ε₂ of the transitions between bands has a local peak of 21 at 2.8 eV. For light polarised across c, the ε₂ of the transitions between bands is already over 1 at 0.3 eV, the lowest energy that is looked at, so no onset is given.", "At 633 nm, depending on the polarisation, it reflects 49% across c and 53% along c, a contrast of 4 points.", "The absorption of a small sphere of it in water has no strong, clear peak between 0.5 and 5 eV, but rises to 76 μm² per μm³ by 5 eV. The sphere's plasmon needs ε₁ near −3.5 and a small ε₂.", "From 2.00 eV to 2.17 eV, ε₁ is negative for one polarisation and positive for another, and that is the widest of several such stretches. But to count as hyperbolic it has to be larger in size than ε₂ in both, and no such range is 0.05 eV wide. Within that stretch it comes nearest at 2.12 eV, where ε is 1.2 + 15i across c and −0.33 + 18i along c."]}, "run_times": {"this_property": ["r²SCAN single point with independent-particle optics (8 atoms, 486 k-points, 145 bands, k·p interpolation between the k-points): 2.0 min on 4 vCPUs (AMD EPYC)."]}}